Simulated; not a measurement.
{"formula": "K2CdHBr5", "space_group": "Cmc2_1", "property": "band gap", "method": {"name": "HSE06, without phonons or spin–orbit coupling, but for the values that name the coupling", "program": "dft", "known_error": "In our tests on 31 oxides and halides of Zn, Cd, Ga, In, Ge, Sn or Sb, HSE06's gap was nearly always narrower than the measured one, by 0.55 eV on average."}, "values": {"band_gap_eV": 3.96, "gap_type": "direct", "valence_top_at": "Γ", "conduction_bottom_at": "Γ", "least_direct_gap_eV": 3.96, "band_gap_with_spin_orbit_eV": 3.88}, "structure": {"cell": {"a": 4.299, "b": 18.304, "c": 12.833}, "sites": [["K", "4a", 0, 0.1237, 0], ["K", "4a", 0, 0.1371, 0.3539], ["Cd", "4a", 0, 0.1812, 0.672], ["H", "4a", 0, 0.478, 0.3027], ["Br", "4a", 0, 0.0356, 0.6638], ["Br", "4a", 0, 0.306, 0.0263], ["Br", "4a", 0, 0.3136, 0.3209], ["Br", "4a", 0, 0.3322, 0.6752], ["Br", "4a", 0, 0.4946, 0.9088]], "relaxed_in": "r²SCAN+rVV10", "starting_structure": "a calculated one from the Alexandria database"}, "ground_state": {"method": "r²SCAN+rVV10", "program": "dft", "energy_above_hull_meV_per_atom": 35, "band_gap_eV": 3.3, "magnetic_order": "none"}, "notes_on_the_results": {"notes": ["The gap with spin–orbit coupling is HSE06's, less the 0.08 eV that the coupling takes from the gap in r²SCAN on this structure."]}, "run_times": {"this_property": ["HSE06 single point with band energies (18 atoms, 10 k-points, bands at 5 k-points): 25 s on 16 vCPUs (Intel Xeon).", "r²SCAN single point, 2 runs (18 atoms): 21 s (20 k-points) and 66 s (80 k-points) on 4 vCPUs (Intel Xeon).", "r²SCAN single point with band energies (18 atoms, 20 k-points, bands at 48 k-points): 11 s on 16 vCPUs (AMD EPYC).", "r²SCAN single point with band energies (18 atoms, 20 k-points, bands at 4 k-points): 27 s on 4 vCPUs (Intel Xeon).", "r²SCAN+SOC single point with band energies (18 atoms, 20 k-points, with a search for the band edges over many further k-points): 2.4 min on 16 vCPUs (Intel Xeon).", "Together these used 56 vCPU-minutes.", "Of these, the runs added for a study of the band edges with spin–orbit coupling (methods run: r²SCAN, r²SCAN+SOC) used 49 vCPU-minutes.", "A calculation may also rest on runs that weren't added for it."]}}